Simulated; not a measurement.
{"formula": "Ag6AuF12", "space_group": "P-1", "property": "electric field gradients and quadrupole couplings", "method": {"name": "r²SCAN", "program": "dft", "known_error": "These runs use the DFT code's usual PAW data, as the ground state did."}, "notes": ["The gradients are for atoms at rest. Vzz is the tensor's principal value of largest size. A coupling is the size of eQVzz/h, for the isotope's tabulated quadrupole moment Q (Stone, IAEA, INDC(NDS)-0833, 2021). A site's number counts its element's sites in the structure's order.", "Spin–orbit coupling is left out, which can move the gradients at and beside Au. In our tests it moved some heavy elements' by next to nothing, and Bi's in Bi₂Se₃ by over half.", "The gradients are those of the magnetic state, whose order, uneven filling of the orbitals or slight distortion can give a site a gradient or an asymmetry that the structure's symmetry forbids. Where it makes a site's atoms differ, the largest is given. An NQR line leaves out the hyperfine field of that order, which would split it.", "The remaining notes are on the crystal's structure and ground state.", "r²SCAN can choose the wrong magnetic order, or give one to a crystal that really has none."], "caution": "Some of these results are doubtful; see the notes after them.", "values": {"sites": {"Ag1": {"Vzz_1e21_V_per_m2": -11.8, "asymmetry": 0.36}, "Ag2": {"Vzz_1e21_V_per_m2": 4.71, "asymmetry": 0.37}, "Ag3": {"Vzz_1e21_V_per_m2": -3.34, "asymmetry": 0.86}, "Au": {"Vzz_1e21_V_per_m2": -34.6, "asymmetry": 0.08, "Vzz_axis": "at 89° to its shortest bond (to F)", "isotope": "197Au", "quadrupole_coupling_size_MHz": 457, "highest_NQR_line_MHz": 229}, "F1": {"Vzz_1e21_V_per_m2": 13.0, "asymmetry": 0.35}, "F2": {"Vzz_1e21_V_per_m2": 20.2, "asymmetry": 0.2}, "F3": {"Vzz_1e21_V_per_m2": 12.2, "asymmetry": 0.3}, "F4": {"Vzz_1e21_V_per_m2": 21.0, "asymmetry": 0.09}, "F5": {"Vzz_1e21_V_per_m2": 9.99, "asymmetry": 0.33}, "F6": {"Vzz_1e21_V_per_m2": 9.95, "asymmetry": 0.17}}}, "structure": {"cell": {"a": 6.541, "b": 6.545, "c": 7.154, "alpha": 100.49, "beta": 102.78, "gamma": 97.16}, "sites": [["Ag", "2i", 0.1374, 0.3074, 0.5998], ["Ag", "2i", 0.311, 0.599, 0.1407], ["Ag", "2i", 0.3984, 0.8429, 0.6719], ["Au", "1a", 0, 0, 0], ["F", "2i", 0.0509, 0.8984, 0.6465], ["F", "2i", 0.0541, 0.2914, 0.9715], ["F", "2i", 0.1485, 0.5881, 0.3813], ["F", "2i", 0.305, 0.9887, 0.0739], ["F", "2i", 0.3421, 0.5429, 0.8291], ["F", "2i", 0.4165, 0.1925, 0.5821]], "relaxed_in": "r²SCAN", "starting_structure": "a calculated one from the Alexandria database"}, "ground_state": {"method": "r²SCAN", "program": "dft", "energy_above_hull_meV_per_atom": 38, "magnetic_order": "ferromagnetic", "kind_of_order_is_decided_in_this_method": false}, "notes_on_the_results": {"notes": ["By Löwdin's projections in the DFT code, Au's d orbitals hold 8.86 electrons, and dxy + dx²−y² − (dxz + dyz)/2 − dz² is −0.88, with z along the axis of Vzz. These counts move charge from anions to cations, so they compare only between sites with like neighbours, and to about 0.03 electron. A positive imbalance makes Vzz more positive, but uneven p orbitals, which aren't counted, often outweigh it.", "The gradient at Au is less sure than the known error says. Those of linear gold(I) were 11 to 38% too small, and those of square-planar gold(III) up to 1.9 mm/s off, most of all where the measured one is near zero.", "Where the asymmetry is near 1, Vzz's sign and axis say little.", "The remaining notes are on the crystal's structure and ground state.", "The magnetic order is undecided, since the lowest states are too close to rank with confidence.", "Without a U, the gap in r²SCAN of a compound with moments on an open d shell can be several times too narrow."]}, "run_times": {"this_property": ["r²SCAN single point with electric field gradients (19 atoms, 700 k-points, spin-polarised): 5.9 min on 16 vCPUs (Intel Xeon).", "r²SCAN single point with electric field gradients on a coarser k-mesh as a check (19 atoms, 336 k-points, spin-polarised): 3.1 min on 16 vCPUs (Intel Xeon).", "r²SCAN single point (19 atoms, 336 k-points, spin-polarised): 2.4 min on 16 vCPUs (AMD EPYC).", "Together these used 3.1 vCPU-hours."]}}